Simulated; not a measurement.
{"formula": "NiMn5Cl12", "space_group": "C2/m", "property": "magnetic ground state among collinear orders", "method": {"name": "r²SCAN+U+rVV10 (U = 2.4 eV on Ni and 1.7 eV on Mn)", "program": "dft", "known_error": "On oxides and halides with a U in our tests, it told rightly whether a magnet has a net moment or is an antiferromagnet in 158 of 184, missed measured ordered moments by 0.3 μB on average, and gave an order to 10 of 11 that really have none. Its competing phases and elements may have used any of our builds. Put on one zero, their energies agreed within 0.13 meV per atom in nine of ten, but about one magnetic run in fifty ended in another state."}, "notes": ["The moments are spins alone, and a site's is that within a sphere whose radius is about 0.4 of its atom's shortest bond.", "A label such as Mn1 counts that element's sites, in the structure's order.", "In our tests on five chlorides and bromides, the gap in r²SCAN with a U was up to 1.5 eV too narrow."], "caution": "Some of these results are doubtful; see the notes after them.", "structure": {"cell": {"a": 6.323, "b": 10.953, "c": 11.805, "beta": 79.72}, "sites": [["Ni", "2a", 0, 0, 0], ["Mn", "2d", 0, 0.5, 0.5], ["Mn", "4g", 0, 0.3333, 0], ["Mn", "4h", 0, 0.1667, 0.5], ["Cl", "4i", 0.2075, 0, 0.3788], ["Cl", "4i", 0.3579, 0, 0.8832], ["Cl", "8j", 0.1206, 0.1595, 0.1168], ["Cl", "8j", 0.2069, 0.3331, 0.3786]], "relaxed_in": "r²SCAN+U+rVV10 (U = 2.4 eV on Ni and 1.7 eV on Mn)", "starting_structure": "a guess, made by putting other elements into another crystal's structure, and relaxing or resizing it with learned potentials"}, "values": {"magnetic_order": "ferrimagnetic", "kind_of_order_is_decided_in_this_method": false, "net_moment_μB_per_formula_unit": 13.0, "magnetisation_T": 0.38, "site_moments_μB": {"Ni": -1.69, "Mn1": 4.49, "Mn2": [4.5, -4.5], "Mn3": 4.49, "Cl1": 0.08, "Cl2": -0.04, "Cl3": -0.04, "Cl4": 0.08}, "list_of_orders": [{"order": "the ground state's order (spins opposed in half of the Mn2–Ni pairs at 3.65 Å, all of the Mn1–Ni pairs at 6.18 Å and all of the Mn3–Ni pairs at 6.18 Å)", "energy_meV_per_magnetic_atom": -0.7}, {"order": "spins opposed in none of the Mn2–Ni pairs at 3.65 Å, all of the Mn1–Ni pairs at 6.18 Å and all of the Mn3–Ni pairs at 6.18 Å", "energy_meV_per_magnetic_atom": -0.6}, {"order": "spins opposed in 1/3 of the Mn2–Ni pairs at 3.65 Å, none of the Mn1–Ni pairs at 6.18 Å and none of the Mn3–Ni pairs at 6.18 Å", "energy_meV_per_magnetic_atom": -0.6}, {"order": "spins opposed in all of the Mn2–Ni pairs at 3.65 Å, none of the Mn1–Ni pairs at 6.18 Å and none of the Mn3–Ni pairs at 6.18 Å", "energy_meV_per_magnetic_atom": -0.1}, {"order": "Mn opposed to Ni (spins opposed in all of the Mn2–Ni pairs at 3.65 Å, all of the Mn1–Ni pairs at 6.18 Å and all of the Mn3–Ni pairs at 6.18 Å)", "energy_meV_per_magnetic_atom": -0.1}, {"order": "parallel spins", "energy_meV_per_magnetic_atom": 0}]}, "ground_state": {"method": "r²SCAN+U+rVV10", "program": "dft", "energy_above_hull_meV_per_atom": 5}, "notes_on_the_results": {"notes": ["By their coarse meshes of k-points, the list's energies can be several meV off.", "The lowest orders that were compared lie within 1 meV per magnetic atom of each other, so in this method the crystal would order only below about 10 K, if at all, unless other pairs of spins couple more strongly.", "The magnetic order is undecided, since the lowest states are too close to rank with confidence. One of them has opposed spins and no net moment, and the values are for another. Spins are opposed in all of the Mn2–Mn2 pairs at 3.65 Å and in half of the Mn2–Ni pairs at 3.65 Å.", "No state is clearly lower than this one, of those found from 51 collinear starts. The list's distances and energies, per Ni or Mn atom, are from rougher runs with fewer k-points, on the structure relaxed from parallel spins. With the two compared states relaxed and with the full k-points, this state lies 0.7 meV per Ni or Mn atom below parallel spins. The gap depends on the order: in r²SCAN+U+rVV10 and on the same k-points, another state, with opposed spins and no net moment, has a gap that is 0.13 eV wider. The list leaves out further states, from −0.5 up."]}}